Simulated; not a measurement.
{"formula": "Mg3N2", "space_group": "Ia-3", "property": "point defect", "of": {"defect": "Cu on Mg's site"}, "method": {"name": "HSE06 supercell at one k-point, with the atoms held where r²SCAN left them after a search in PBEsol, and corrected for its size", "program": "VASP 6.6.1, with our DFT code for the band gap and the permittivities, and pydefect 0.10.1 for the correction", "known_error": "Only two deep acceptors' levels were checked, which were 0.06 and 0.13 eV deeper than measured."}, "notes": ["Where Cu has a partly filled d or f shell, its levels are less sure, since its structures and spins are r²SCAN's, and a hybrid too can misplace such a shell.", "Each charge's spin was chosen in PBEsol, at a k-point that splits degenerate levels, so a higher one may be the true one. Only the nearest neighbours are listed, so longer bonds may be left out.", "The remaining notes are on the crystal's structure and ground state.", "The gap in r²SCAN is typically 20 to 30% too narrow, by our tests."], "caution": "Some of these results are doubtful; see the notes after them.", "values": {"host_band_gap_eV": 2.75, "stable_charges": [1, 0, -1], "transition_levels": [{"charges": "+1/0", "above_valence_band_eV": 0.52, "below_conduction_band_eV": 2.23}, {"charges": "0/-1", "above_valence_band_eV": 1.5, "below_conduction_band_eV": 1.25}]}, "structure": {"cell": {"a": 9.932}, "sites": [["Mg", "48e", 0.0978, 0.139, 0.6323], ["N", "8a", 0, 0, 0], ["N", "24d", 0.2808, 0, 0.25]], "relaxed_in": "r²SCAN", "starting_structure": "a calculated one from the Materials Project"}, "ground_state": {"method": "r²SCAN", "program": "our DFT code", "energy_above_hull_meV_per_atom": 0, "magnetic_order": "none"}, "notes_on_the_results": {"notes": ["Charges from +3 to −3 were calculated, in a supercell of 80 atoms whose images lie 9.9 Å apart. There, at one mean-value k-point, away from Γ, VASP relaxed 25 defect structures with PBEsol, and then, with r²SCAN, the best at each charge that the defect held. A relaxation stops, often at its first step in the second functional, once it is predicted to gain under 4 meV more in the first or 8 meV in the second, and that gain is counted. One that runs out of steps may have up to 50 meV left. The size correction (after Kumagai and Oba) uses a static permittivity of 9.7.", "VASP then ran HSE06 on four of the defect's structures and on the perfect cell, with the atoms held. Those are the states that were stable in r²SCAN or might become so, and the hybrid hasn't tested any other charge. The valence-band top is the perfect cell's highest level, moved by r²SCAN's step from its k-point to the true top, and the gap of 2.8 eV is HSE06's by our DFT code.", "As the Fermi level rises through the gap, the defect's charge goes from +1 to 0, then −1. (+1/0) lies 0.52 eV above the valence-band top and 2.23 eV below the conduction-band bottom. (0/−1) lies 1.50 eV above the valence-band top and 1.25 eV below the conduction-band bottom.", "Counting from the valence-band top, the study from r²SCAN's energies, in the same gap, has (+2/+1) at 0.23 eV; (+1/0) at 0.89 eV; (0/−1) at 1.63 eV. Not all of that study's levels are settled.", "At a charge of −1, it has 2 N at 1.97 Å, where Mg had 4 N at 2.08 to 2.17 Å, and lies 0.6 Å off the site. At a charge of 0, with one unpaired electron and 58% of the atoms' spin on one Cu, it has 3 N at 1.96 to 2.21 Å, where Mg had 4 N at 2.08 to 2.17 Å, and lies 0.4 Å off the site. At a charge of +1, with two unpaired electrons and 69% of the atoms' spin on one Cu and two N, it has 4 N at 1.97 to 2.21 Å, where Mg had 4 N at 2.08 to 2.17 Å.", "HSE06 often makes so wide a gap too narrow, by a few tenths of an eV or, in the widest, by over 2 eV, so levels may lie further from one edge or both than is given, and one just inside the true gap may be missed."]}, "run_times": {"this_property": ["Our DFT code, r²SCAN single point (40 atoms, 3×3×3 k-mesh): 6 s on 4 vCPUs (Intel Xeon).", "Our DFT code, HSE06 single point with band energies (40 atoms, 3×3×3 k-mesh, bands at 1 k-point): 51 s on 16 vCPUs (AMD EPYC).", "Our DFT code, r²SCAN single point with band energies (40 atoms, 32 k-points, bands at 4 k-points): 11 s on 4 vCPUs (Intel Xeon).", "Our DFT code, r²SCAN DFPT Γ-point phonons, permittivity and Born charges with their ground state (40 atoms, 32 k-points, 32-point k-mesh for the density and further k-points of its own for the field's response): 98 s on 16 vCPUs (AMD EPYC).", "pydefect, finite-size charge corrections, 29 runs: 2 to 3 s each on 4 vCPUs, summing to 66 s.", "Its runs, timed or not, include those on the perfect crystal, and the semilocal search for the defect's structures."]}}